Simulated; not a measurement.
{"kind": "the pinning of a ferroelectric domain wall by a point defect", "material": "ZrO₂", "phase": "the polar orthorhombic phase (Pca2₁), with its long axis a, its polar and spacer layers of oxygen stacked along b, and its polar axis c. Its non-polar parent is taken as the cubic fluorite", "condition": "on its own relaxed lattice", "wall": "180° wall on (010), with the tetragonal pattern reversed and the polar layers in register, which is locally Pbca", "domains": "B is A under the operation (a,b,−c) about a cation's site of the cubic fluorite. The tetragonal pattern is the oxygen columns' alternating shift along a.", "route": "As the wall moves, the threefold oxygens pass through the cations' plane, into the next tetrahedron along c. A layer that is half switched shears towards the monoclinic phase, and isn't counted as a form of this wall.", "defect": "Ti in place of Zr, neutral", "site": "at (0, 0, 0) of the non-polar parent's cell", "method": "Plane-wave PAW DFT at 0 K, with no applied field and no zero-point energy, in our DFT code, whose builds are named with the runs below. The main method is r²SCAN+rVV10, on whose forces the structures were relaxed. The periodic cell has 168 sites and two walls, and is 35 Å long. Its vectors are held at the clean cell's, midway through a step. The defect repeats every 7.3 Å along the wall, one to 54 Å², and every energy is for that area. One wall was put at 4 places, 5.1 Å apart. At each, the defect began on its own site, wherever the switching had carried that, and its diffusion wasn't searched. Deep in a domain the defect lies 11.4 Å or more from either wall. Each time DFT relaxed it, the learned potential PET-MAD then relaxed 11 shaken copies, and DFT tried the lowest other forms that it found, and those from the wall's other places, if any. PET-MAD also relaxed up to 8 starts each time with one nearby oxygen moved by about 1 Å. DFT tried up to three low forms from those, and any like forms from the other places, short of a hop, which lowered none of the structures. A wall's stated distance leaves out any slide or lean of under a fifth of a step. At its lowest place, the host's moves and any empty site count from a clean cell whose wall lies only about there, which can shift them by 0.1 Å or more. A climbing elastic band joins each place to the next. It began on the clean wall's path, and on another too where PET-MAD found a lower one from other orders of the moving rows. The values in r²SCAN, PBEsol, LDA and HSE06 are single points on the main method's structures, stretched to each one's own lattice, which tend to agree better than separate relaxations would. Our DFT code's energies are on a shifted 2×2×1 k-mesh, at a cutoff of 540 eV (510 in HSE06). Its search for lower electronic states was on for each of those points, which were closed shells, without spin.", "numerical_checks": "For 55 cases in AlN, GaN and ZnO, a cell of 1.5 or 2 times the area, with longer columns, changed 54 bindings by 0.012 eV on average (7% of their mean size, and 0.15 eV at most, though some under 0.04 eV rose by half or more), and one by 0.22 eV, or 46% (GaN's N vacancy with a charge of +3, which took another form in the wider cell). But the barrier through the defect, less the clean wall's, fell in 46 of the 47 that have one, on average by about 100% of its mean size, and in nine enough to change its sign. For three defects in PbTiO₃, at 2.25 times the area, those two changes were 27% and 87%. For six at HfO₂'s Pbca wall, at twice the area, they were 7% and 104%, and for a charged vacancy the second changed sign. At another of HfO₂'s (010) walls three bindings fell by 8 to 38%, most for a charged vacancy that had held the wall partway through a step. So barriers, and such bindings, hold only for the cell that is named. Other walls of fluorites, and the niobates, hadn't been compared so. In 16 cases VASP's bindings on the same structures differed by 4% on average. Three times as many shaken copies changed none of 15 defects in AlN, HfO₂ and PbTiO₃ by over 1 meV, but shakes can miss a lower form altogether. Only fluorites can have had such starts, and the method says if they did. ", "series": ["The 180° wall on (010), with the tetragonal pattern reversed and the polar layers in register, which is locally Pbca, moving so that the threefold oxygens pass through the cations' plane, into the next tetrahedron along c, in ZrO₂, on its own relaxed lattice, with a defect at (0, 0, 0) of the non-polar parent's cell, in a supercell of 168 sites, changing the defect", "The 180° wall on (010), with the tetragonal pattern reversed and the polar layers in register, which is locally Pbca, moving so that the threefold oxygens pass through the cations' plane, into the next tetrahedron along c, with Ti in place of a cation, neutral, at (0, 0, 0) of the non-polar parent's cell, in a supercell of 168 sites, changing the crystal"], "lab_check": "No measured wall energy, barrier or binding energy was found for HfO₂ or ZrO₂, so these values are unchecked. Of the first twelve 180° walls calculated in Hf₀.₅Zr₀.₅O₂, the main method's lowest is the one that is locally Pbca, which is the one that has been imaged (PMC8814215). That is a weak test, since earlier calculations agree. A preprint's line scans find more La at two of HfO₂'s walls than in the domains (arXiv:2603.15041), and our mark, set beforehand, was that La paired with a vacancy binds by over 0.05 eV at more than half of the walls. It does so at four of the six that were calculated, one of them by only 0.07 eV, and the other two give no binding, since the vacancy hops. That too is weak, as it tests only a sign, and our rule for telling a hop was settled after those runs.", "frame": "The wall lies in the xy plane, with the domain A above it and B below, and a step moves it upwards, so that B grows. From the non-polar parent, A's cations are shifted against its anions towards +x, and B's towards −x, and at a 90° wall both towards +z as well. A row is a line of atoms along x.", "meanings": "The binding energy is how far the lowest of the wall's places lies below the defect deep in the domain that it prefers. It's about zero or negative for a defect that repels the wall. The highest climb is the largest rise from any place to a later one as the wall passes, where steps beyond those calculated are taken to have the clean barrier.", "binding_energy_eV": {"r²SCAN+rVV10": -0.004, "r²SCAN": -0.005, "PBEsol": -0.002, "LDA": 0.006, "HSE06": -0.005}, "energy_deep_in_B_less_that_deep_in_A_eV": {"r²SCAN+rVV10": 0.001, "r²SCAN": 0.0, "PBEsol": 0.0, "LDA": 0.001, "HSE06": -0.001}, "clean_wall's_barrier_eV": {"r²SCAN+rVV10": 0.656, "r²SCAN": 0.688, "PBEsol": 0.65, "LDA": 0.69, "HSE06": 0.768}, "barrier_of_the_step_through_the_defect_upwards_and_downwards_eV": {"r²SCAN+rVV10": [0.576, 0.58], "r²SCAN": [0.615, 0.603], "PBEsol": [0.559, 0.572], "LDA": [0.578, 0.612], "HSE06": [0.697, 0.668]}, "highest_climb_to_pass_the_defect_upwards_and_downwards_eV": {"r²SCAN+rVV10": [0.714, 0.714], "r²SCAN": [0.75, 0.75], "PBEsol": [0.702, 0.702], "LDA": [0.738, 0.744], "HSE06": [0.834, 0.835]}, "agreement": "Every method puts the defect's binding energy to the wall within 0.02 of zero. The methods agree on the sign of the barrier of the step through the defect, as the mean of its two directions, less the clean wall's, and span 18% of the largest value. The methods agree on the sign of the highest climb to pass the defect, in the harder direction, less the clean wall's barrier, and span 22% of the largest value.", "as_the_wall_passes": {"states": ["defect deep in A", "wall 8.8 Å below the defect", "top of band 1", "wall 3.8 Å below the defect", "top of band 2", "wall 1.2 Å above the defect", "top of band 3", "wall 6.3 Å above the defect", "defect deep in B"], "energies_eV": {"r²SCAN+rVV10": [0.0, 0.004, 0.714, 0.036, 0.612, 0.031, 0.678, 0.004, 0.001], "r²SCAN": [0.0, 0.004, 0.75, 0.04, 0.655, 0.052, 0.731, 0.007, 0.0], "PBEsol": [0.0, 0.004, 0.702, 0.033, 0.592, 0.02, 0.662, 0.002, 0.0], "LDA": [0.0, 0.004, 0.738, 0.027, 0.606, -0.006, 0.673, -0.002, 0.001], "HSE06": [0.0, 0.004, 0.834, 0.042, 0.739, 0.071, 0.829, 0.008, -0.001]}}, "in_r²SCAN+rVV10": {"clean_wall_energy_mJ_per_m2": -23, "single_domain": {"lattice_Å": {"a": 5.271, "b": 5.06, "c": 5.083}, "change_of_polarisation_as_the_wall_passes_by_Berry_phases_µC_per_cm2": 132.8}, "deep_in_A": {"Ti in place of Zr": {"distances_to_the_nearest_counter_ions_Å": [1.86, 2.01, 2.03, 2.05, 2.06, 2.22, 2.37, 3.32], "Bader_charge": 2.36}, "furthest_move_of_a_host_atom": "O, by 0.17 Å"}, "deep_in_B": {"Ti in place of Zr": {"distances_to_the_nearest_counter_ions_Å": [1.86, 2.01, 2.03, 2.05, 2.06, 2.22, 2.37, 3.31], "Bader_charge": 2.36}, "furthest_move_of_a_host_atom": "O, by 0.17 Å"}, "at_the_lowest_of_the_wall's_places": {"Ti in place of Zr": {"distances_to_the_nearest_counter_ions_Å": [1.86, 2.02, 2.03, 2.05, 2.06, 2.22, 2.34, 3.32], "Bader_charge": 2.36}, "furthest_move_of_a_host_atom": "O, by 0.17 Å"}}, "from_the_last_filled_level_to_the_first_empty_one_on_the_k-mesh_deep_in_A_deep_in_B_and_at_the_lowest_place_eV": {"r²SCAN+rVV10": [3.53, 3.53, 3.56], "HSE06": [4.82, 4.82, 4.84], "with_the_walls_and_no_defect": {"r²SCAN+rVV10": 4.53, "HSE06": 5.66}}, "structure_in_r²SCAN+rVV10": {"about": "The atoms within 3.9 Å of the defect at the lowest of the wall's places, in Å from it.", "atoms": ["Ti 0.000 0.000 0.000", "O -0.659 -0.864 -1.514", "O 1.726 0.472 -0.940", "O 1.171 -1.367 0.947", "O -0.680 1.699 -0.931", "O -1.254 0.957 1.329", "O 1.227 1.203 1.399", "O -1.328 -1.632 1.024", "O 1.869 -2.169 -1.688", "Zr 2.487 2.271 0.060", "Zr -2.551 2.253 0.033", "Zr 2.466 -0.364 2.360", "O -3.308 0.505 -0.970", "Zr -2.554 -0.371 2.362", "Zr -0.038 2.594 2.378", "Zr -0.048 -2.647 2.359", "O -0.712 -0.881 3.362", "Zr 2.526 -0.354 -2.633", "Zr -2.549 -0.351 -2.633", "Zr -0.006 2.594 -2.638", "Zr 0.011 -2.683 -2.617", "O -0.775 -3.556 -0.972"]}, "run_times": ["r²SCAN+rVV10 relaxation of the unit cell in our DFT code, with starts or steps proposed by the learned potential PET-MAD, and its Berry phases (12 atoms): 42 s on 8 vCPUs (AMD EPYC).", "r²SCAN+rVV10 relaxations and elastic bands of a clean wall in our DFT code, with starts or steps proposed by the learned potential PET-MAD and a rough term for long-range fields (84 atoms): 971 s on 16 vCPUs (AMD EPYC).", "r²SCAN+rVV10 single points in our DFT code, with a search for lower electronic states, 3 runs (84 to 168 atoms): 196 to 1,020 s each on 16 vCPUs (AMD EPYC).", "r²SCAN+rVV10 relaxations and elastic bands of the clean wall in the defect's cell, in our DFT code, with starts or steps proposed by the learned potential PET-MAD (168 atoms): 1,750 s on 16 vCPUs (AMD EPYC).", "r²SCAN+rVV10 relaxations of the defect with the wall at one place, in our DFT code, with starts or steps proposed by the learned potential PET-MAD, 6 runs (168 atoms): 117 to 393 s each on 16 vCPUs (AMD EPYC, Intel Xeon).", "r²SCAN+rVV10 relaxations in our DFT code, where the defect's forms at the wall's places differed, from each other's: 8 s on 16 vCPUs (AMD EPYC).", "a search by the learned potential PET-MAD for forms of the defect with one anion moved far, and r²SCAN+rVV10 relaxations in our DFT code of any low ones, 6 runs: 52 to 105 s each on 16 vCPUs (AMD EPYC, Intel Xeon).", "r²SCAN+rVV10 elastic bands of one step of the wall, in our DFT code, with starts or steps proposed by the learned potential PET-MAD, 3 runs (168 atoms): 888 to 1,486 s each on 16 vCPUs (AMD EPYC, Intel Xeon).", "r²SCAN relaxation of the unit cell in our DFT code, with starts or steps proposed by the learned potential PET-MAD, and its Berry phases (12 atoms): 49 s on 8 vCPUs (AMD EPYC).", "r²SCAN single points in our DFT code, with a search for lower electronic states, 2 runs (168 atoms): 416 to 1,599 s each on 16 vCPUs (AMD EPYC, Intel Xeon).", "PBEsol relaxation of the unit cell in our DFT code, with starts or steps proposed by the learned potential PET-MAD, and its Berry phases (12 atoms): 51 s on 8 vCPUs (AMD EPYC).", "PBEsol single points in our DFT code, with a search for lower electronic states, 2 runs (168 atoms): 216 to 273 s each on 16 vCPUs (AMD EPYC, Intel Xeon).", "LDA relaxation of the unit cell in our DFT code, with starts or steps proposed by the learned potential PET-MAD, and its Berry phases (12 atoms): 42 s on 8 vCPUs (AMD EPYC).", "LDA single points in our DFT code, with a search for lower electronic states, 2 runs (168 atoms): 206 to 222 s each on 16 vCPUs (AMD EPYC).", "HSE06 relaxation of the unit cell in our DFT code, with starts or steps proposed by the learned potential PET-MAD (12 atoms): 51 s on 8 vCPUs (AMD EPYC).", "HSE06 single points in our DFT code, with a search for lower electronic states, 2 runs (168 atoms): 2,705 to 14,082 s each on 16 vCPUs (AMD EPYC, Intel Xeon)."]}